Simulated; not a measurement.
{"series": "Y adatoms on free-standing monolayers", "what_changes": "the monolayer", "about": "These values are gathered from the members' own records, and the series may have further members that aren't given here. A pair of members is compared in the methods that have both. The methods disagree on it if two put it in opposite orders, each by more than any stated margin, and it's otherwise too close to tell if one is within that margin. Signs are counted likewise. A percentage is null where the mean size is within the margin. Agreement between methods doesn't show that they're right.", "quantities": [{"quantity": "barrier for hopping, in the easiest direction, in eV", "methods_and_checks": ["Plane-wave PAW in the DFT code. Sites and paths were searched on a learned potential that was corrected to each member's first method, and were converged in every semilocal one, while any hybrid's values are single points. A barrier for hopping is the highest saddle on the lowest route that was found from the adatom's lowest site to a copy of it, less that site's energy. On flat faces, mostly of metals, r²SCAN+rVV10's barriers have a median error of 26% against 87 measurements, which misses our mark of 20%. Only 9 of them weren't on metals."], "members": [{"member": "graphene", "note": "Its own record lists a doubt.", "rev-vdW-DF2": 0.255, "PBEsol": 0.361}, {"member": "monolayer 1T-HfSe₂", "note": "Its own record lists a doubt.", "r²SCAN+rVV10": 0.758, "rev-vdW-DF2": 0.781, "PBEsol": 0.855, "HSE06": 0.74}, {"member": "monolayer 1T-SnS₂", "note": "Its own record lists a doubt.", "r²SCAN+rVV10": 1.026, "rev-vdW-DF2": 1.091, "PBEsol": 1.033, "HSE06": 0.878}, {"member": "monolayer MoSe₂", "note": "Its own record lists a doubt.", "r²SCAN+rVV10": 0.344, "HSE06": 0.294}, {"member": "monolayer MoS₂", "note": "Its own record lists a doubt.", "r²SCAN+rVV10": 0.348, "rev-vdW-DF2": 0.352, "PBEsol": 0.351, "HSE06": 0.239}, {"member": "monolayer MoTe₂", "note": "Its own record lists a doubt.", "r²SCAN+rVV10": 0.399, "HSE06": 0.214}, {"member": "monolayer WSe₂", "note": "Its own record lists a doubt.", "r²SCAN+rVV10": 0.515, "HSE06": 0.534}, {"member": "monolayer WS₂", "note": "Its own record lists a doubt.", "r²SCAN+rVV10": 0.518, "rev-vdW-DF2": 0.497, "PBEsol": 0.558, "HSE06": 0.549}, {"member": "monolayer h-BN", "note": "Its own record lists a doubt.", "PBEsol": 0.189}]}, {"quantity": "adsorption energy, in eV", "methods_and_checks": ["Plane-wave PAW in the DFT code. Sites and paths were searched on a learned potential that was corrected to each member's first method, and were converged in every semilocal one, while any hybrid's values are single points. An adsorption energy is from the clean slab and the free atom, and is negative where the atom binds. Against 26 measured adsorption energies of metal atoms, nearly all on metals, r²SCAN+rVV10's median error is 26% (0.53 eV; always guessing the measured median gives 15%), and it binds too strongly in 21. That misses our mark of 10%."], "members": [{"member": "graphene", "note": "Its own record lists a doubt.", "r²SCAN+rVV10": -1.73, "rev-vdW-DF2": -1.693, "PBEsol": -1.952}, {"member": "monolayer 1T-HfSe₂", "note": "Its own record lists a doubt.", "r²SCAN+rVV10": -4.439, "rev-vdW-DF2": -4.628, "PBEsol": -5.287, "HSE06+D3(BJ)": -4.4}, {"member": "monolayer 1T-PtSe₂", "note": "Its own record lists a doubt, and the adatom is only metastable on the surface. A rearranged structure has an adsorption energy of -6.07 eV in r²SCAN+rVV10.", "r²SCAN+rVV10": -4.589, "rev-vdW-DF2": -4.441, "PBEsol": -4.741, "HSE06+D3(BJ)": -4.923}, {"member": "monolayer 1T-PtS₂", "note": "Its own record lists a doubt, and the adatom is only metastable on the surface. A rearranged structure has an adsorption energy of -6.27 eV in r²SCAN+rVV10.", "r²SCAN+rVV10": -4.846, "rev-vdW-DF2": -4.653, "PBEsol": -4.931, "HSE06+D3(BJ)": -5.169}, {"member": "monolayer 1T-SnS₂", "note": "Its own record lists a doubt.", "r²SCAN+rVV10": -6.008, "rev-vdW-DF2": -6.236, "PBEsol": -6.363, "HSE06+D3(BJ)": -6.035}, {"member": "monolayer MoSe₂", "note": "Its own record lists a doubt.", "r²SCAN+rVV10": -2.144, "HSE06+D3(BJ)": -2.186}, {"member": "monolayer MoS₂", "note": "Its own record lists a doubt.", "r²SCAN+rVV10": -2.577, "rev-vdW-DF2": -2.476, "PBEsol": -2.709, "HSE06+D3(BJ)": -2.724}, {"member": "monolayer MoTe₂", "note": "Its own record lists a doubt.", "r²SCAN+rVV10": -2.015, "HSE06+D3(BJ)": -2.117}, {"member": "monolayer WSe₂", "note": "Its own record lists a doubt.", "r²SCAN+rVV10": -1.683, "HSE06+D3(BJ)": -1.713}, {"member": "monolayer WS₂", "note": "Its own record lists a doubt.", "r²SCAN+rVV10": -1.966, "rev-vdW-DF2": -1.924, "PBEsol": -2.154, "HSE06+D3(BJ)": -1.954}, {"member": "monolayer h-BN", "note": "Its own record lists a doubt.", "r²SCAN+rVV10": -0.609, "PBEsol": -0.785, "HSE06+D3(BJ)": -0.435}]}]}